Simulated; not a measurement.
{"formula": "Pb2MnI6", "space_group": "P-31m", "property": "electric field gradients and quadrupole couplings", "method": {"name": "r²SCAN+U+rVV10 (U = 1.7 eV on Mn)", "program": "dft", "known_error": "In our tests on 74 crystals, none a known magnet or with a U, 83 quadrupole couplings lay typically 10% from the measured ones, but small ones can be far off, and in four salts with nearly degenerate d orbitals Fe's Mössbauer splittings were mostly 1.6 to 3 times too large."}, "notes": ["The gradients are for atoms at rest. Vzz is the tensor's principal value of largest size. A coupling is the size of eQVzz/h, for the isotope's tabulated quadrupole moment Q (Stone, IAEA, INDC(NDS)-0833, 2021).", "Spin–orbit coupling is left out, which can move the gradients at and beside Pb and I. In our tests it moved some heavy elements' by next to nothing, and Bi's in Bi₂Se₃ by over half.", "We haven't compared a gradient at Pb with measurement, so the known error doesn't cover it.", "The gradients are those of the magnetic state, whose order, uneven filling of the orbitals or slight distortion can give a site a gradient or an asymmetry that the structure's symmetry forbids. Where it makes a site's atoms differ, the largest is given. An NQR line leaves out the hyperfine field of that order, which would split it.", "The remaining notes are on the crystal's structure and ground state.", "In our tests on five chlorides and bromides, the gap in r²SCAN with a U was up to 1.5 eV too narrow.", "With spin–orbit coupling a gap in r²SCAN+U+rVV10 is usually too narrow, so it needn't be nearer the real one than the gap without.", "r²SCAN+U+rVV10 can choose the wrong magnetic order, or give one to a crystal that really has none."], "caution": "The crystal's structure or ground state is in some doubt; see the notes after the results.", "values": {"sites": {"Pb": {"Vzz_1e21_V_per_m2": 3.01, "asymmetry": 0.0}, "Mn": {"Vzz_1e21_V_per_m2": -0.27, "asymmetry": 0.0, "isotope": "55Mn", "quadrupole_coupling_size_MHz": 2.17, "highest_NQR_line_MHz": 0.651}, "I": {"Vzz_1e21_V_per_m2": 4.83, "asymmetry": 0.48, "Vzz_axis": "at 49° to its shortest bond (to Mn)", "isotope": "127I", "quadrupole_coupling_size_MHz": 80.4, "highest_NQR_line_MHz": 23.2}}}, "structure": {"cell": {"a": 7.722, "c": 6.983}, "sites": [["Pb", "2c", "1/3", "2/3", 0], ["Mn", "1a", 0, 0, 0], ["I", "6k", 0.3059, 0, 0.254]], "relaxed_in": "r²SCAN+U+rVV10 (U = 1.7 eV on Mn)", "starting_structure": "a guess, made by putting other elements into another crystal's structure, and relaxing or resizing it with learned potentials"}, "ground_state": {"method": "r²SCAN+U+rVV10", "program": "dft", "energy_above_hull_meV_per_atom": 13, "magnetic_order": "antiferromagnetic", "kind_of_order_is_decided_in_this_method": false}, "notes_on_the_results": {"notes": ["By Löwdin's projections, I's p orbital along the axis of Vzz holds 1.76 electrons, and the two across it 1.79 each on average. These counts move charge from anions to cations, so they compare only between sites with like neighbours, and to about 0.03 electron. In our tests an imbalance of under 0.2 electron followed the gradient poorly.", "The remaining notes are on the crystal's structure and ground state.", "The magnetic order is undecided, since the lowest states are too close to rank with confidence.", "The ground state's band edges weren't searched for again with spin–orbit coupling, so its gap with that may be too wide."]}, "run_times": {"this_property": ["r²SCAN+U+rVV10 single point with electric field gradients (18 atoms, 75 k-points, spin-polarised): 37 s on 16 vCPUs (Intel Xeon).", "r²SCAN+U+rVV10 single point (18 atoms, 75 k-points, spin-polarised): 33 s on 16 vCPUs (Intel Xeon).", "Together these used 19 vCPU-minutes."]}}